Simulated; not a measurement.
{"formula": "YFe(AsO4)2", "space_group": "I-4m2", "property": "piezoelectric response", "method": {"name": "r²SCAN+U (U = 2.5 eV on Fe), from the Berry phases and stresses of strained cells, the Born charges and the vibrations at Γ, at 0 K, with those charges from Berry phases, and with the electronic permittivity in HSE06, in its magnetic order and averaged over that order's domains", "program": "dft", "known_error": "In our tests of r²SCAN on three crystals like wurtzite, d₃₃ was 2 to 20% from the measured one, and a soft crystal's coefficients, or those whose electrons' and atoms' parts largely cancel, can be much further off; none of those tests was on a magnet."}, "notes": ["Perturbation theory here doesn't take r²SCAN with spin, so the electronic permittivity, on which k² and g rest in part, is HSE06's. In our tests HSE06's electronic permittivity was 5% below the measured one in MnO, and 7 to 25% below PBEsol+U's in four oxides.", "The coefficients are the independent ones of one structural domain, in Voigt's notation, with x along a and y in the plane of a and b. e is for a held strain, and d for a free crystal. Both change sign in the inverted crystal.", "The remaining notes are on the crystal's structure and ground state.", "In our tests on oxides, the gap in r²SCAN with a U missed measured ones by 0.5 eV on average, and was about as often too wide as too narrow.", "r²SCAN+U can choose the wrong magnetic order, or give one to a crystal that really has none."], "structure": {"cell": {"a": 6.857, "c": 6.149}, "sites": [["Y", "2a", 0, 0, 0], ["Fe", "2c", 0, 0.5, 0.25], ["As", "2b", 0, 0, 0.5], ["As", "2d", 0, 0.5, 0.75], ["O", "8i", 0.1902, 0, 0.6765], ["O", "8i", 0.3214, 0, 0.0631]], "relaxed_in": "r²SCAN+U (U = 2.5 eV on Fe)", "starting_structure": "a calculated one from the Alexandria database"}, "values": {"largest_longitudinal_e_C_per_m2": 0.66, "largest_longitudinal_d_pC_per_N": 5.1, "largest_shear_d_pC_per_N": 13.4, "size_of_hydrostatic_d_pC_per_N": 0.0, "largest_longitudinal_g_mV_m_per_N": 20.3, "largest_thickness_coupling_k2_percent": 0.8, "largest_shear_thickness_coupling_k2_percent": 5.9, "largest_clamped_film_e31f_C_per_m2": 1.11, "largest_harvesting_figure_GPa": 5.3, "e_C_per_m2": {"e15": 0.88, "e31": -0.04}, "d_pC_per_N": {"d15": 13.4, "d31": -0.2}, "elastic_constants_GPa": {"C11": 234, "C12": 52.0, "C13": 111, "C33": 339, "C44": 65.2, "C66": 27.8}}, "ground_state": {"method": "r²SCAN+U", "program": "dft", "energy_above_hull_meV_per_atom": 95, "magnetic_order": "antiferromagnetic"}, "notes_on_the_results": {"notes": ["The longitudinal e is largest in size along (x, y, z) = (0.82, 0.00, 0.58), at +0.66 C/m². Of that, 0.00 comes from the electrons with the atoms held, and +0.66 from the atoms' shifts, to which the vibration at 159 cm⁻¹ (49% O, 31% Fe and 12% As, by kinetic energy) gives +0.40.", "A plate's most nearly longitudinal thickness vibration has a coupling k² of up to 0.8%, with the plate's normal along (x, y, z) = (0.87, 0.00, 0.50). Along it, the static permittivity with the cell held is 26.6, and the stiffness against stretching is 243 GPa. A shear thickness vibration's k² is up to 5.9%, with the normal along a. Its motion is along (x, y, z) = (0.00, 0.00, 1.00), with an e of 0.88 C/m² in size and a stiffness at zero field of 65.2 GPa. The static permittivity along that normal is 21.1.", "In a film that its substrate holds in the plane, the transverse coefficient e₃₁,f, which is the charge on its faces for a stretch in the plane, is up to 1.11 C/m² in size, with the film's normal along (x, y, z) = (0.87, 0.00, 0.50). With that normal, e₃₁,f is −1.11 C/m² for a stretch along (x, y, z) = (−0.50, 0.00, 0.87), against −0.25 for one across that. Of the −1.11, +0.04 comes from the electrons with the atoms held, and −1.15 from the atoms' shifts, to which the vibration at 159 cm⁻¹ (49% O, 31% Fe and 12% As, by kinetic energy) gives −0.66. The harvesting figure e₃₁,f²/ε is up to 5.3 GPa, with the normal along (x, y, z) = (0.89, 0.00, 0.45), where the film's relative permittivity is 26.1.", "In size, the largest longitudinal d is 5.1 pC/N, along (x, y, z) = (0.82, 0.00, 0.58). The largest voltage coefficient g of a plate with electrodes on its faces, which is d over the free crystal's permittivity, both along its normal, is 20.3 mV m/N, along (x, y, z) = (0.87, 0.00, 0.49). The largest shear coefficient of any cut is 13.4 pC/N in size, with the field along a, and the shear in a plane that contains the field. The crystal isn't polar, so an equal pressure on all sides gives no polarisation.", "For comparison, the crystal was relaxed again and calculated wholly in PBEsol, with a U of 3.5 eV on Fe. Its volume there is 0.1% smaller. Its gap on the k-mesh is then 1.95 eV. That gives a largest longitudinal e of 0.60 C/m² and d of 4.9 pC/N. That relaxation, and any run in PBEsol with phonons or Berry phases, count in this record's times, but not in its values."]}, "run_times": {"this_property": ["r²SCAN+U finite-difference Γ-point phonons with their ground state (24 atoms, 48 k-points, spin-polarised): 9.0 min on 16 vCPUs (Intel Xeon).", "r²SCAN+U single point with Berry-phase polarisation, 28 runs (24 atoms, 75 k-points, spin-polarised): 10 to 71 s each on 16 vCPUs, summing to 12 min.", "HSE06 single point (24 atoms, 18 k-points, spin-polarised): 45 s on 16 vCPUs (Intel Xeon).", "HSE06 DFPT permittivity and Born charges with their ground state (24 atoms, 18 k-points, further k-points of its own for the field's response, spin-polarised): 5.0 min on 32 vCPUs (Intel Xeon).", "PBEsol+U single point (24 atoms, 32 k-points, spin-polarised): 23 s on 4 vCPUs (Intel Xeon).", "PBEsol+U single point (24 atoms, 144 k-points, spin-polarised): 24 s on 16 vCPUs (Intel Xeon).", "PBEsol+U relaxation (24 atoms, 32 k-points, spin-polarised, 6 steps): 17 s on 16 vCPUs (Intel Xeon).", "PBEsol+U single point with band energies, 2 runs (24 atoms, 144 k-points, spin-polarised): 35 s (bands at 18 k-points) and 68 s (bands at 58 k-points) on 16 vCPUs (Intel Xeon).", "PBEsol+U DFPT Γ-point phonons, permittivity and Born charges with their ground state (24 atoms, 48 k-points, further k-points of its own for the field's response, spin-polarised): 1.9 min on 16 vCPUs (AMD EPYC).", "PBEsol+U single point with Berry-phase polarisation, 7 runs (24 atoms, 144 k-points, spin-polarised): 11 to 48 s each on 16 vCPUs, summing to 3.2 min.", "Together these used 10 vCPU-hours."]}}